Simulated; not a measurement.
{"material": "amorphous SiO₂/largely crystalline HfO₂ with an oxide layer of 50% Al and 50% P", "family": "dipole layers between amorphous silica and largely crystalline hafnia", "design": {"dopant": "P", "codopant": "Al", "share": 50}, "added_cations_1e14_per_cm2": {"Al": 3.63, "P": 3.63}, "method": "Learned potentials made this structure. NEP89 quenched the two films, and PET-MAD relaxed them, and then, with every mass set to 25 u, melted the middle of the stack at 5000 K, held it at 3200 K for 4.5 ps, cooled it to 1400 K in 9 ps and then to 100 K, and relaxed it. r²SCAN at 500 eV (PAW, Γ point, dipole correction) then relaxed it for up to 12 steps, towards 0.12 eV/Å. Atoms tagged 0 stayed where the potentials put them, and those tagged 2 moved as one body. The undoped stacks' and crystalline oxides' values were calculated beforehand in the DFT code, with the same PAW files. A threshold shift is the vacuum step of a blank, which is the same stack with a layer of HfO₂, less this stack's. In trials with P alone, no chain of bonds joined the silica to the hafnia in 3 of 16 cells. The shift of such a cell is that of two separate faces with the oxide between them, and not of a bonded gate stack.", "check_against_measurements": "This method missed its check: for six elements, differences between mean shifts were 0.32 V off, where 0.25 was allowed and predicting no change gives 0.44. That supports a large change's direction, and not its size. The other quantities are unchecked. Measured with Al alone, in other stacks: +40 mV for each 10¹⁴/cm² (Suarez-Segovia et al., IEEE Electron Device Letters), and +0.12 V for 0.56 nm of its oxide (Zheng et al., IEEE Transactions on Electron Devices, 2022). No measured shift was compared for P.", "limits": "There is no silicon channel, gate metal or fixed charge, and the layer was put at the interface by hand. The potentials have no explicit long-range electrostatics. PET-MAD's energies favour large dipoles more than r²SCAN's do, so it probably exaggerates differences between layers. The slab's free faces can set its gap. The melt's height is fixed by an assumed volume for each oxide, which the added thickness mostly repeats.", "note": "This is one small glass. Its step scatters from glass to glass by 0.6 to 1.2 V, depending on the layer, so only the mean of many is a prediction. A state's shares are as the DFT code divides it among the atoms, and another division would give other shares.", "zero_of_the_shifts": "The blank only adds HfO₂ to HfO₂, which should shift nothing, yet its vacuum step lies 0.26 ± 0.05 V from that of the stack with no layer, for an unknown cause. So the zero of these shifts is unsure by about that much, and those from the blank were mostly more negative than the measured ones. This layer's mean shift is negative from the blank and positive from the stack with no layer, so the calculation doesn't show which way it moves a threshold.", "threshold_shift_of_all_cells_V": {"mean": -0.025, "standard_error": 0.11, "cells": 124, "mean_from_the_stack_with_no_layer": 0.246}, "r2SCAN": {"vacuum_step_hafnia_less_silica_eV": 0.676, "slab_gap_eV": 3.169, "highest_filled_state_shares": {"O": 0.93, "Si": 0.01, "Hf": 0.0, "Al": 0.05, "P": 0.0}, "lowest_empty_state_shares": {"O": 0.71, "Si": 0.28, "Hf": 0.0, "Al": 0.0, "P": 0.0}, "threshold_shift_V": -1.692, "largest_force_left_eV_per_angstrom": 0.222, "dopants": {"Al": {"effective_coordination_number": 4.4, "oxygen_bond_angstrom": 1.807, "share_of_its_oxygens_on_Si": 0.38, "share_of_its_oxygens_on_Hf": 0.44}, "P": {"effective_coordination_number": 3.96, "oxygen_bond_angstrom": 1.535, "share_of_its_oxygens_on_Si": 0.19, "share_of_its_oxygens_on_Hf": 0.69}}, "Si_O_Si_bridges": 41, "oxygens_on_one_Si": 12, "O_O_bonds": 0}, "structure_from_the_learned_potentials": {"cell_angstrom": [10.5, 10.5, 30.0], "elements": "O Si O O O Si Si Si Si O O Si O O O O Si O O O O O O Si O Si O O O O O Si O O O O Si O O Si O O Si O Si Si O O O Si Si Si Si O Si Si O Si O O O Si Si O O O O O O O O O O Hf O O O Hf Hf Hf O O O Hf O O O O Hf Hf Hf Hf O Hf Hf O O O O O Hf Hf O O O Hf Hf Hf O O O O O O O Hf O O O O O O O Hf O O Hf Hf Hf O O Hf O O O O Hf O O O O O O Hf O O O O Al O O P P O O O O O O O P O O Al P Al O Al", "tags": "100111011111110000011000110101110111101010111000010100011101000001110001222211122121211111112122112221212221222211121112211212122111221122112212111111111111111111111111", "positions_angstrom": [[4.661, 9.382, 12.346], [4.524, 10.298, 6.079], [1.972, 4.996, 6.625], [3.194, 0.13, 9.832], [2.273, 2.754, 10.231], [4.859, 4.413, 15.225], [3.104, 3.962, 7.196], [1.499, 7.731, 12.334], [5.388, 8.393, 11.405], [1.013, 8.122, 10.78], [9.745, 5.592, 15.125], [8.267, 0.162, 14.214], [5.354, 2.929, 15.219], [7.179, 3.039, 10.649], [4.598, 0.019, 7.717], [3.506, 0.895, 5.416], [0.924, 6.164, 7.091], [7.426, 4.479, 6.472], [9.435, 8.549, 8.789], [2.709, 6.624, 12.308], [6.424, 0.508, 10.889], [1.912, 10.171, 7.021], [0.801, 6.593, 8.66], [9.848, 1.529, 6.424], [1.976, 9.014, 13.119], [9.655, 5.899, 13.524], [3.828, 8.836, 5.855], [6.787, 0.341, 14.702], [4.62, 3.964, 6.528], [4.507, 5.17, 13.807], [4.023, 4.702, 11.239], [10.46, 7.569, 9.666], [3.237, 8.404, 8.374], [5.762, 2.187, 12.782], [8.247, 6.602, 12.955], [5.264, 6.872, 11.904], [3.062, 1.417, 10.761], [7.57, 10.186, 7.673], [9.57, 4.343, 13.06], [2.565, 8.672, 6.899], [8.396, 10.24, 12.634], [9.697, 3.078, 6.83], [6.046, 2.059, 11.265], [7.178, 8.422, 11.265], [7.982, 6.827, 11.394], [2.15, 1.126, 6.299], [9.974, 0.565, 7.737], [9.91, 5.659, 6.707], [6.497, 2.114, 7.06], [3.537, 3.773, 10.06], [7.138, 0.727, 6.489], [7.728, 10.12, 11.232], [8.919, 4.444, 7.178], [8.658, 4.427, 8.797], [4.135, 9.626, 9.002], [7.325, 4.362, 9.725], [5.197, 8.773, 9.846], [4.096, 5.845, 12.4], [6.092, 4.233, 8.675], [2.784, 1.062, 12.232], [2.488, 2.455, 7.195], [8.942, 10.105, 8.555], [6.124, 3.7, 7.131], [1.508, 7.546, 6.417], [8.492, 1.073, 5.644], [7.133, 5.683, 10.634], [8.766, 0.044, 10.092], [9.35, 6.824, 10.579], [3.309, 4.565, 8.661], [6.03, 0.002, 5.543], [0.724, 1.404, 5.566], [4.58, 2.347, 10.372], [3.568, 2.91, 22.766], [5.318, 4.026, 23.047], [0.071, 5.436, 22.565], [5.311, 5.397, 24.516], [1.717, 6.933, 20.67], [7.256, 0.719, 20.562], [6.99, 5.805, 20.398], [7.07, 1.443, 24.157], [7.068, 0.187, 22.575], [8.834, 9.647, 20.985], [1.817, 0.147, 24.529], [10.219, 6.031, 17.121], [7.065, 8.16, 22.758], [9.9, 4.595, 18.665], [1.88, 9.592, 20.994], [0.166, 7.912, 16.194], [1.725, 8.432, 19.365], [3.59, 0.755, 20.654], [0.015, 5.608, 20.412], [0.952, 1.704, 17.144], [3.556, 5.437, 22.566], [9.264, 3.407, 14.84], [8.821, 4.025, 23.05], [8.814, 5.4, 24.517], [10.278, 1.896, 18.732], [5.387, 4.288, 20.712], [8.823, 0.148, 24.527], [5.318, 0.148, 24.53], [5.315, 9.278, 23.057], [3.456, 5.831, 20.438], [3.565, 0.186, 22.573], [5.089, 9.594, 20.875], [0.07, 2.91, 22.768], [3.561, 6.688, 24.151], [1.818, 4.028, 23.054], [0.21, 0.626, 20.506], [0.07, 0.188, 22.569], [0.064, 8.162, 22.761], [5.322, 2.59, 24.576], [1.81, 7.84, 24.58], [8.782, 4.291, 20.863], [6.989, 7.345, 19.003], [5.401, 1.7, 20.811], [3.569, 1.441, 24.157], [7.33, 2.385, 19.24], [8.797, 6.846, 20.645], [1.697, 5.619, 17.278], [1.821, 2.59, 24.584], [5.316, 7.838, 24.579], [9.084, 9.392, 14.877], [9.03, 1.698, 20.858], [7.063, 6.691, 24.146], [3.017, 10.272, 18.918], [7.061, 5.436, 22.561], [5.383, 8.515, 19.23], [8.816, 9.278, 23.053], [0.07, 1.439, 24.157], [4.035, 0.428, 14.508], [2.158, 3.211, 17.817], [8.738, 8.51, 19.313], [7.072, 2.911, 22.763], [8.811, 7.84, 24.578], [7.092, 9.843, 19.171], [0.11, 9.679, 19.106], [1.814, 9.278, 23.054], [3.563, 8.161, 22.767], [1.795, 4.502, 20.878], [5.267, 6.846, 20.702], [1.815, 5.398, 24.527], [8.819, 2.591, 24.584], [0.018, 7.169, 18.807], [0.064, 6.692, 24.15], [4.476, 1.723, 18.533], [4.926, 9.896, 17.493], [1.886, 1.684, 20.654], [5.987, 5.344, 16.026], [5.671, 2.956, 19.505], [7.883, 3.743, 16.343], [0.308, 6.897, 13.044], [2.76, 4.54, 17.482], [3.894, 0.465, 17.772], [9.046, 1.556, 14.323], [3.501, 4.526, 16.118], [2.845, 0.887, 16.774], [0.193, 10.444, 16.415], [3.541, 7.598, 18.971], [3.736, 4.892, 18.607], [8.753, 9.016, 17.296], [7.164, 4.95, 16.99], [0.328, 3.028, 15.87], [8.137, 6.104, 17.08], [3.296, 10.164, 13.209], [9.827, 9.191, 16.244], [5.421, 1.389, 14.365], [6.592, 4.648, 18.402], [9.033, 3.022, 19.528]]}, "structure_after_r2SCAN": {"cell_angstrom": [10.5, 10.5, 30.0], "elements": "O Si O O O Si Si Si Si O O Si O O O O Si O O O O O O Si O Si O O O O O Si O O O O Si O O Si O O Si O Si Si O O O Si Si Si Si O Si Si O Si O O O Si Si O O O O O O O O O O Hf O O O Hf Hf Hf O O O Hf O O O O Hf Hf Hf Hf O Hf Hf O O O O O Hf Hf O O O Hf Hf Hf O O O O O O O Hf O O O O O O O Hf O O Hf Hf Hf O O Hf O O O O Hf O O O O O O Hf O O O O Al O O P P O O O O O O O P O O Al P Al O Al", "tags": "100111011111110000011000110101110111101010111000010100011101000001110001222211122121211111112122112221212221222211121112211212122111221122112212111111111111111111111111", "positions_angstrom": [[4.884, 9.589, 12.392], [4.524, 10.298, 6.079], [1.972, 4.996, 6.625], [3.212, 0.164, 9.825], [2.26, 2.778, 10.228], [4.766, 4.822, 15.234], [3.104, 3.962, 7.196], [1.516, 7.957, 12.253], [5.44, 8.511, 11.436], [1.018, 8.304, 10.691], [9.681, 6.132, 15.202], [8.233, 0.748, 14.215], [5.166, 3.305, 15.214], [7.151, 3.237, 10.756], [4.598, 0.019, 7.717], [3.506, 0.895, 5.416], [0.924, 6.164, 7.091], [7.426, 4.479, 6.472], [9.435, 8.549, 8.789], [2.54, 6.691, 12.133], [6.448, 0.693, 10.781], [1.912, 10.171, 7.021], [0.801, 6.593, 8.66], [9.848, 1.529, 6.424], [2.209, 9.162, 12.975], [9.695, 6.332, 13.594], [3.828, 8.836, 5.855], [6.825, 0.858, 14.889], [4.62, 3.964, 6.528], [4.264, 5.42, 13.793], [3.982, 4.79, 11.23], [10.486, 7.61, 9.657], [3.237, 8.404, 8.374], [5.687, 2.282, 12.796], [8.222, 6.811, 12.939], [5.155, 7.005, 11.876], [3.092, 1.464, 10.747], [7.57, 10.186, 7.673], [9.836, 4.786, 13.153], [2.565, 8.672, 6.899], [8.22, 10.575, 12.694], [9.697, 3.078, 6.83], [6.03, 2.193, 11.293], [7.214, 8.56, 11.265], [8.016, 6.956, 11.367], [2.15, 1.126, 6.299], [9.974, 0.565, 7.737], [9.91, 5.659, 6.707], [6.497, 2.114, 7.06], [3.507, 3.822, 10.084], [7.138, 0.727, 6.489], [7.708, 10.296, 11.255], [8.919, 4.444, 7.178], [8.658, 4.427, 8.797], [4.135, 9.626, 9.002], [7.316, 4.468, 9.728], [5.208, 8.832, 9.865], [3.959, 5.99, 12.34], [6.092, 4.233, 8.675], [2.919, 1.176, 12.246], [2.488, 2.455, 7.195], [8.942, 10.105, 8.555], [6.124, 3.7, 7.131], [1.508, 7.546, 6.417], [8.492, 1.073, 5.644], [7.137, 5.867, 10.539], [8.788, 0.055, 10.098], [9.414, 6.864, 10.606], [3.309, 4.565, 8.661], [6.03, 0.002, 5.543], [0.724, 1.404, 5.566], [4.577, 2.442, 10.356], [3.577, 4.026, 22.876], [5.327, 5.143, 23.157], [0.08, 6.553, 22.675], [5.32, 6.514, 24.626], [1.717, 7.995, 20.795], [7.26, 1.76, 20.653], [7.019, 6.872, 20.602], [7.08, 2.56, 24.266], [7.078, 1.303, 22.685], [8.841, 10.715, 21.085], [1.826, 1.263, 24.638], [10.1, 6.824, 17.196], [7.074, 9.277, 22.868], [9.913, 5.498, 18.809], [1.927, 10.655, 21.06], [0.149, 8.571, 16.166], [1.722, 9.439, 19.463], [3.57, 1.827, 20.722], [0.041, 6.631, 20.518], [1.065, 2.354, 17.346], [3.565, 6.554, 22.675], [9.347, 3.893, 14.913], [8.831, 5.141, 23.16], [8.824, 6.516, 24.627], [10.297, 2.796, 18.851], [5.468, 5.377, 20.68], [8.832, 1.264, 24.637], [5.328, 1.264, 24.64], [5.325, 10.394, 23.167], [3.447, 6.888, 20.524], [3.574, 1.302, 22.683], [5.088, 10.677, 20.939], [0.08, 4.027, 22.878], [3.571, 7.805, 24.261], [1.828, 5.144, 23.164], [0.206, 1.647, 20.625], [0.079, 1.304, 22.679], [0.073, 9.278, 22.87], [5.331, 3.706, 24.686], [1.82, 8.957, 24.69], [8.759, 5.363, 20.967], [7.027, 8.259, 19.083], [5.401, 2.782, 20.848], [3.578, 2.557, 24.266], [7.403, 3.382, 19.341], [8.862, 7.925, 20.773], [1.534, 6.257, 17.03], [1.83, 3.706, 24.694], [5.325, 8.954, 24.688], [9.232, 10.163, 14.917], [9.049, 2.753, 21.014], [7.072, 7.807, 24.256], [2.761, 11.52, 18.856], [7.07, 6.552, 22.671], [5.438, 9.505, 19.366], [8.825, 10.394, 23.163], [0.079, 2.555, 24.267], [4.093, 0.568, 14.606], [2.097, 4.018, 17.981], [8.765, 9.508, 19.42], [7.081, 4.028, 22.873], [8.821, 8.956, 24.687], [7.137, 10.815, 19.268], [0.081, 10.632, 19.231], [1.823, 10.394, 23.164], [3.573, 9.277, 22.876], [1.808, 5.572, 20.999], [5.28, 7.924, 20.842], [1.824, 6.514, 24.637], [8.828, 3.707, 24.693], [0.085, 8.044, 18.835], [0.073, 7.808, 24.26], [4.506, 2.735, 18.573], [4.858, 10.862, 17.736], [1.876, 2.74, 20.846], [6.058, 5.772, 15.67], [5.727, 3.99, 19.467], [7.908, 4.257, 16.354], [0.237, 7.427, 13.071], [2.648, 5.339, 17.531], [3.888, 1.513, 17.822], [8.921, 2.189, 14.087], [3.593, 5.161, 16.307], [3.033, 1.92, 16.652], [0.368, 11.066, 16.557], [3.551, 8.676, 19.095], [3.438, 5.974, 18.67], [8.82, 9.747, 17.338], [7.062, 5.456, 16.85], [0.391, 3.426, 15.902], [7.991, 6.637, 17.094], [3.474, 10.323, 13.246], [9.913, 9.9, 16.294], [5.351, 1.712, 14.488], [6.204, 5.203, 18.092], [9.084, 4.008, 19.655]]}, "run_times": ["melt and quench of 2 cells with the learned potential PET-MAD, 64 runs (168 atoms): 2,604 to 7,128 s each on 4 vCPUs (AMD EPYC, Intel Xeon).", "r²SCAN relaxation, 127 runs (168 atoms): 114 to 1,436 s each on 16 vCPUs (AMD EPYC, Intel Xeon).", "HSE06 single point, 4 runs (168 atoms): 409 to 771 s each on 16 vCPUs (AMD EPYC, Intel Xeon)."]}